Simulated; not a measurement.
{"formula": "KTi2F7", "space_group": "P2/m", "property": "electronic permittivity and Born charges", "method": {"name": "HSE06 perturbation theory, with the ions held, on the structure from r²SCAN+U (U = 1.4 eV on Ti), in its magnetic order", "program": "dft", "known_error": "In our tests of HSE06 on 15 magnetic insulators, beside four in which it gave no value or didn't finish, the electronic permittivity was typically 6% from the measured one, and no crystal's mean error was much over 10%, except in two compounds of Eu, whose values were 20 and 51% too high."}, "notes": ["The indices and the reflectance, at normal incidence, hold well below the gap and above the vibrations, and the polarisability is by Clausius and Mossotti's relation. A single permittivity is a mean over directions, and the single index and the reflectance follow from the mean electronic permittivity. The principal indices are listed lowest first, and the birefringence is their spread.", "Tensors have x along a and y in the plane of a and b, and a Born tensor is that of the atom at its site's listed position, with a row for each direction of the field. An element's sites are numbered in the structure's order.", "The structure's stability wasn't tested in HSE06.", "The remaining notes are on the crystal's structure and ground state.", "In our tests on five chlorides and bromides, the gap in r²SCAN with a U was up to 1.5 eV too narrow. We have tested no fluoride, whose gap may be several eV too narrow.", "r²SCAN+U can choose the wrong magnetic order, or give one to a crystal that really has none.", "A U can give moments to a compound with one d electron that really has none, as it does the metal SrVO₃, and VO₂, whose ions really pair.", "With a U, an order of the d orbitals can distort a crystal far more than it really does."], "structure": {"cell": {"a": 6.02, "b": 4.002, "c": 6.183, "beta": 116.64}, "sites": [["K", "1a", 0, 0, 0], ["Ti", "2n", 0.3085, 0.5, 0.6955], ["F", "1h", 0.5, 0.5, 0.5], ["F", "2m", 0.2975, 0, 0.6996], ["F", "2n", 0.0339, 0.5, 0.3296], ["F", "2n", 0.3374, 0.5, 0.0549]], "relaxed_in": "r²SCAN+U (U = 1.4 eV on Ti)", "starting_structure": "a calculated one from the Materials Project"}, "values": {"electronic_permittivity": 2.35, "refractive_index": 1.53, "principal_refractive_indices": [1.516, 1.53, 1.548], "birefringence": 0.032, "reflectance_below_the_gap": 0.044, "electronic_polarisability_Å3_per_formula_unit": 9.84, "electronic_permittivity_tensor": [[2.37, 0, 0.03], [0, 2.3, 0], [0.03, 0, 2.36]], "born_charges_e": [{"site": "K", "mean": 1.21, "tensor": [[1.22, 0, -0.08], [0, 1.28, 0], [-0.03, 0, 1.12]]}, {"site": "Ti", "mean": 3.67, "tensor": [[3.8, 0, 0.13], [0, 3.49, 0], [0.17, 0, 3.72]]}, {"site": "F1", "mean": -1.4, "tensor": [[-2.2, 0, 0.99], [0, -0.61, 0], [1.07, 0, -1.4]]}, {"site": "F2", "mean": -1.26, "tensor": [[-0.72, 0, -0.02], [0, -2.43, 0], [-0.01, 0, -0.63]]}, {"site": "F3", "mean": -1.16, "tensor": [[-1.54, 0, -0.38], [0, -0.7, 0], [-0.32, 0, -1.24]]}, {"site": "F4", "mean": -1.16, "tensor": [[-1.06, 0, -0.19], [0, -0.7, 0], [-0.36, 0, -1.71]]}]}, "ground_state": {"method": "r²SCAN+U", "program": "dft", "energy_above_hull_meV_per_atom": 3, "magnetic_order": "antiferromagnetic"}, "notes_on_the_results": {"notes": ["The remaining notes are on the crystal's structure and ground state.", "The crystal's relaxation began in space group Cmmm with 10 atoms in the primitive cell, and didn't keep that symmetry."]}, "run_times": {"this_property": ["HSE06 single point (20 atoms, 24 k-points, spin-polarised): 2.9 min on 16 vCPUs (AMD EPYC).", "HSE06 DFPT permittivity and Born charges with their ground state (20 atoms, 24 k-points, further k-points of its own for the field's response, spin-polarised): 3.5 min on 32 vCPUs (AMD EPYC).", "Together these used 2.6 vCPU-hours."]}}